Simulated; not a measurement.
{"formula": "Pd12AuSn3", "space_group": "P4/mmm", "property": "relaxed structure and formation energy", "method": {"name": "r²SCAN", "program": "dft", "known_error": "On alloys and other crystals with few anions or none in our tests, it missed measured formation enthalpies by 0.05 eV per atom and volumes by 1.5% on average. Its competing phases and elements may have used any of our builds. Put on one zero, their energies agreed within 0.13 meV per atom in nine of ten, but about one magnetic run in fifty ended in another state."}, "notes": ["A learned potential took the relaxation's first steps, and DFT finished it. No distortion of lower symmetry was looked for, except any that an order of spins or orbitals brings, so the crystal may be unstable against one.", "The values with spin–orbit coupling rest on a further run, with no atom moved. All the others leave it out.", "The hull is built from a list of measured and predicted phases of these elements, in the same method. Most of those were relaxed by a learned potential and then loosely by DFT, which in a few left the potential's cell as it was.", "In our tests the cohesive energies of 22 transition metals missed by 0.4 eV per atom on average, and a compound carries its elements' errors in proportion.", "The states at the Fermi level are averaged over about 0.1 eV.", "A label such as Pd1 counts that element's sites, in the structure's order.", "The formation energy is relative to fcc Pd (ferromagnetic in r²SCAN, unlike the real metal; the moments lower that metal by about 10 meV per Pd atom), fcc Au and grey Sn.", "Our list of phases has no other structure of this formula, so none was compared.", "r²SCAN puts grey tin, the reference for Sn, about 0.1 eV per atom too far below white tin, the metal (against the real difference in Mehl et al., arXiv:2010.07168). So a metal's formation energy can be about 0.1 eV too high for each Sn atom, as our fit to measured intermetallics also finds, with a wide scatter. That changes its energy above the hull only where elemental Sn is a competing phase."], "structure": {"cell": {"a": 4.004, "c": 15.874}, "sites": [["Pd", "1a", 0, 0, 0], ["Pd", "1b", 0, 0, 0.5], ["Pd", "2g", 0, 0, 0.2503], ["Pd", "4i", 0, 0.5, 0.1254], ["Pd", "4i", 0, 0.5, 0.3741], ["Au", "1c", 0.5, 0.5, 0], ["Sn", "1d", 0.5, 0.5, 0.5], ["Sn", "2h", 0.5, 0.5, 0.2461]], "relaxed_in": "r²SCAN", "before_relaxation": {"source": "a calculated one from the Alexandria database", "space_group": "P4/mmm", "cell": {"a": 4.039, "c": 16.067}, "sites": [["Pd", "1a", 0, 0, 0], ["Pd", "1b", 0, 0, 0.5], ["Pd", "2g", 0, 0, 0.2506], ["Pd", "4i", 0, 0.5, 0.1251], ["Pd", "4i", 0, 0.5, 0.3743], ["Au", "1c", 0.5, 0.5, 0], ["Sn", "1d", 0.5, 0.5, 0.5], ["Sn", "2h", 0.5, 0.5, 0.246]]}}, "values": {"formation_energy_eV_per_atom": -0.379, "energy_above_hull_meV_per_atom": 21, "cohesive_energy_eV_per_atom": 4.28, "band_gap_eV": 0.0, "states_at_fermi_level_per_eV_per_atom": 0.75, "unenhanced_sommerfeld_coefficient_mJ_per_K2_per_mol_of_atoms": 1.76, "density_g_per_cm3": 11.94, "volume_Å3_per_atom": 15.91, "magnetic_order": "none", "formation_energy_with_spin_orbit_eV_per_atom": -0.377, "band_gap_with_spin_orbit_eV": 0.0, "states_at_fermi_level_with_spin_orbit_per_eV_per_atom": 0.74, "dimensions_of_bonding": 3, "is_polar": false, "nearest_neighbours_Å": {"Pd–Sn": 2.77, "Pd–Pd": 2.81, "Pd–Au": 2.82}, "neighbours": {"Pd1": "8 Pd at 2.82 Å and 4 Au at 2.83 Å [cuboctahedron]", "Pd2, Pd3 and Pd5": "8 Pd at 2.81 to 2.83 Å and 4 Sn at 2.83 to 2.85 Å [cuboctahedron]", "Pd4": "2 Sn at 2.77 Å, 8 Pd (4 at 2.82 and 4 at 2.83 Å) and 2 Au at 2.82 Å [cuboctahedron]", "Au": "12 Pd (8 at 2.82 and 4 at 2.83 Å) [cuboctahedron]", "Sn1 and Sn2": "12 Pd at 2.77 to 2.85 Å [cuboctahedron]"}, "shortest_distances_of_other_pairs_Å": {"Au–Sn": 3.91}, "lowest_mixture_of_other_formulas": [{"formula": "Pd5Sn", "space_group": "Cmme", "share_of_atoms": 0.375, "formation_energy_eV_per_atom": -0.353, "structure_is_by_analogy": true}, {"formula": "Pd3Sn", "space_group": "Pm-3m", "share_of_atoms": 0.375, "formation_energy_eV_per_atom": -0.5, "structure_is_from": "the Materials Project"}, {"formula": "Pd5Au2Sn", "space_group": "I4/mmm", "share_of_atoms": 0.25, "formation_energy_eV_per_atom": -0.322, "structure_is_from": "Alexandria"}], "energy_above_that_mixture_meV_per_atom": 21}, "notes_on_the_results": {"notes": ["The relaxed crystal is itself among the listed phases, one from Alexandria.", "No lower state came from starting with parallel or opposed spins."]}, "run_times": {"relaxation_and_ground_state": ["The learned potential PET-MAD, first guess at the structure, which DFT may not use (16 atoms): 16 s on 4 vCPUs (Intel Xeon).", "r²SCAN single point, 3 runs (16 atoms): from 22 s (32 k-points, spin-polarised) to 31 s (243 k-points, light settings) on 4 vCPUs (Intel Xeon), summing to 79 s.", "r²SCAN single point, 9 runs: from 6 s to 44 s (both of those: 16 atoms, 243 k-points, spin-polarised, light settings) on 16 vCPUs, summing to 2.5 min.", "r²SCAN relaxation (16 atoms, 243 k-points, 5 steps): 7 s on 16 vCPUs (AMD EPYC).", "r²SCAN single point with band energies (16 atoms, 196 k-points, bands at 103 k-points): 28 s on 16 vCPUs (Intel Xeon).", "r²SCAN single point with density of states (16 atoms, 98 k-points, 784-point k-mesh for the density of states): 9 s on 16 vCPUs (AMD EPYC).", "r²SCAN+SOC single point with density of states (16 atoms, 98 k-points, 784-point k-mesh for the density of states): 31 s on 16 vCPUs (AMD EPYC).", "Together these used 66 vCPU-minutes."]}}